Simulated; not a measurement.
{"formula": "Gd3Ga5O12", "space_group": "Ia-3d", "property": "the gap and the moments in a hybrid functional", "method": {"name": "a hybrid functional, starting from the crystal as relaxed in r²SCAN", "program": "dft", "settings": {"hybrid": "r2SCAN0"}, "run_in": "r²SCAN0", "as_run": ["The DFT code calculated the crystal as relaxed in r²SCAN, with no atom moved and in its magnetic order, in r²SCAN0, which has 25% exact exchange at every range, with the rest of exchange and correlation from r²SCAN."], "in_general": "Bands and any moments are made self-consistent in the hybrid from the ground state's magnetic order, with atoms held and without spin–orbit coupling. The less a crystal screens, the more exact exchange it needs. In our tests against 125 nonmagnetic solids' measured gaps, HSE06 was mostly nearer where PBE0 gave under 5 eV, which averaged 0.5 too wide. PBE0 was nearer above. Beyond 6.5 eV both fell short. The DFT code gives the levels and the moments, and our own scripts find the band edges among them."}, "notes": ["The DFT code calculated the crystal as relaxed in r²SCAN, with no atom moved and in its magnetic order, in r²SCAN0, which has 25% exact exchange at every range, with the rest of exchange and correlation from r²SCAN."], "values": {"band_gap_by_r²SCAN0_in_eV": 6.31}, "structure": {"cell": {"a": 12.376}, "sites": [["Gd", "24c", 0.125, 0, 0.25], ["Ga", "16a", 0, 0, 0], ["Ga", "24d", 0.375, 0, 0.25], ["O", "96h", 0.0287, 0.0539, 0.6493]], "relaxed_in": "r²SCAN", "starting_structure": "a measured one from the Crystallography Open Database"}, "notes_on_the_results": {"notes": ["Band gap (r²SCAN0): 6.31 eV, direct, at Γ. r²SCAN's own gap is 4.05 eV, and direct.", "Moments in r²SCAN0: Gd 6.92 (6.88 before) μB, with a net moment of 0.00 μB per formula unit."]}, "run_times": {"this_calculation": ["r²SCAN0 single point with band energies (80 atoms, 2×2×2 k-mesh, bands at 1 k-point, spin-polarised): 19 min on 32 vCPUs (Intel Xeon)."]}}